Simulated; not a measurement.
{"formula": "Ta3SiC2", "space_group": "P6_3/mmc", "property": "surface energy and work function", "of": {"face": "(0 0 0 1)", "terminations": ["Ta, with C at 1.23 Å beneath it as cut", "Si, with Ta at 1.93 Å beneath it as cut"]}, "method": {"name": "r²SCAN on a slab", "program": "dft", "known_error": "In our r²SCAN tests, work functions were 0.2 eV too low on average and up to 0.7 (37 faces of 16 crystals), and five elements' mean surface energies within 21% of measurement; compounds' are untested."}, "notes": ["The surface stress is rough: in our test on one face of a metal, it went from 0.8 to 1.9 N/m with the mesh and the thickness.", "The cut breaks 34.8 Ta–Si (2.66 Å) bonds per nm², for the two new faces together.", "The slab's two sides differ, so its energy and stress are their means, and any pair of numbers is in the order of the terminations.", "The slab is bare and stoichiometric. A learned potential (PET-OMat) chose its cut and starting positions, from which r²SCAN relaxed it, with its middle held. A reconstruction may have been missed, and no other thickness was tried.", "The values leave out spin–orbit coupling."], "structure": {"cell": {"a": 3.155, "c": 17.813}, "sites": [["Ta", "2a", 0, 0, 0], ["Ta", "4f", "1/3", "2/3", 0.1415], ["Si", "2b", 0, 0, 0.25], ["C", "4f", "1/3", "2/3", 0.5728]], "relaxed_in": "r²SCAN", "starting_structure": "a calculated one from the Open Quantum Materials Database", "slab": {"atoms": 12, "thickness_A": 17.8, "surface_cell": {"a": 3.15, "b": 3.15, "gamma": 120.0}}}, "values": {"mean_surface_energy_J_per_m2": 2.58, "work_function_eV": [4.83, 5.83], "mean_tensile_surface_stress_averaged_over_directions_N_per_m": 4.5, "outer_atoms_move_out_from_slab_middle_A": [{"Ta": -0.07}, {"Si": 0.22}]}, "ground_state": {"method": "r²SCAN", "program": "dft", "energy_above_hull_meV_per_atom": 77, "magnetic_order": "none"}, "notes_on_the_results": {"notes": ["Another cut of this face gives 2.35 J/m²."]}, "run_times": {"this_property": ["The learned potential PET-OMat, first guess at the structure, which DFT may not use (12 atoms): 7 s on 4 vCPUs (Intel Xeon).", "The learned potential PET-OMat, screening and relaxations of candidate slabs, 4 runs: from 32 s to 2.8 min (both of those: at most 112 atoms, 1 face) on 16 vCPUs, summing to 7.0 min.", "r²SCAN relaxation in a fixed cell (48 atoms, 36 k-points, cell with vacuum, 7 steps): 79 s on 16 vCPUs (AMD EPYC).", "r²SCAN single point (48 atoms, 72 k-points, cell with vacuum): 4 s on one H100 GPU.", "r²SCAN single point, 2 runs (12 atoms): 61 s (1,728 k-points) and 87 s (1,296 k-points) on 4 vCPUs (Intel Xeon 6975P-C).", "r²SCAN relaxation in a fixed cell, 3 runs (cell with vacuum): from 10 s (12 atoms, 144 k-points, 5 steps) to 91 s (48 atoms, 24 k-points, 7 steps) on 16 vCPUs (AMD EPYC), summing to 2.2 min.", "r²SCAN single point, 2 runs (12 atoms): 19 s (1,296 k-points) and 25 s (324 k-points, cell with vacuum) on 4 vCPUs (AMD EPYC).", "r²SCAN single point, 3 runs: from 25 s (24 atoms, 720 k-points) to 92 s (48 atoms, 54 k-points, cell with vacuum) on 16 vCPUs (AMD EPYC), summing to 2.5 min.", "Together these used 3.7 vCPU-hours and 4 s of an H100.", "These runs were for 4 cuts of its faces together."]}}